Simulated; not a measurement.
{"material": "In on CdZnTe₂(110)", "family": "semiconductors under one contact", "design": {"semiconductor": "CdZnTe2", "face": "(110)", "contact": "In"}, "name": "In on CdZnTe₂(110)", "semiconductor": "CdZnTe2", "semiconductor_face": "(110)", "contact": "In", "contact_structure": "body-centred tetragonal", "contact_space_group": "I4/mmm", "spin": "none, so any magnetic order is left out", "terminating_element": null, "segregated_element": null, "method": "Periodic cells of alternating semiconductor and contact, each with two interfaces and its own orientation of the contact, which takes the strain. The learned potential PET-MAD chose each cell's endings and arrangement. Our DFT code then relaxed all but the semiconductor's middle in r²SCAN (PAW, 480 eV). A barrier joins r²SCAN's Fermi level to the bulk's HSE06 band edges through the electrostatic potential in that middle, with spin–orbit coupling in the valence edge. It and the interface energy are means of the cell's two interfaces. The interface energy is against the bulk semiconductor and the strained contact, whose strain energy is the learned potential's, at the chemical potentials given, and against the pure element for any added atoms. A relaxation has settled once its forces are under 0.12 eV/Å and the next step promises under 0.03 eV, or once they are under 0.35 eV/Å and two steps have gained under 0.03 eV.", "check_against_measurements": {"summary": "The calculated electron barriers were compared with 84 published values, for cleanly laid metals and a few silicides on 16 semiconductors, and their difference between two semiconductors under one contact was 0.42 eV off (root mean square), or 0.38 eV without two partly finished cases. Diamond, SiC, GaN and ZnO were then set aside, as their barriers had been 0.6 to 1.2 eV off in separate checks of changing the contact, and on the other eleven it was 0.30 eV off, against 0.58 eV for predicting none, with barriers that were 0.16 eV too low on average, and nearly 0.4 eV on ZnS, ZnTe and CdTe. The difference between two contacts on one III–V crystal was worse than predicting none, and so was that between two nitrides or other such compounds on Si or Ge. On Ge, counting a later comparison, six of the seven contacts that were calculated under 0.35 eV measure 0.49 to 0.60. The ordered alloys, InAs, GaSb, AlSb, AlP, BP, BAs, BeTe, CdSe, the polar faces of CdS, compound contacts on any of these but Si and Ge, hole barriers, interface energies and the effect of changing the face are unchecked.", "properties": {"electron barrier": {"bar": "missed, with an error in a change of 0.42 eV, against a bar of 0.40 and 1.50 for predicting no change, once two partly finished cases are counted", "least_change_taken_as_resolved": "0.45 eV"}}, "failed": {"a barrier's change between two contacts on one III–V crystal": "an error in a change of 0.22 eV, against a bar of 0.40 and 0.17 for predicting no change", "a barrier's change between two nitrides or other such compounds on Si or Ge": "an error in a change of 0.36 eV, against a bar of 0.40 and 0.26 for predicting no change"}}, "notes": ["every interface is clean and at 0 K; the search lets the outer 3 to 4 Å of each crystal mix, which for a reactive metal can take up most or all of the contact, as that may be only 11 Å thick", "the search is short and can miss the lowest arrangement, and the barriers have no image lowering or band bending", "the k-mesh is shifted to leave out the zone's centre, so states at a band's very edge aren't sampled; a negative barrier means that the Fermi level lies in the band, and its size is rough", "VASP supplied the band edges' small steps from the k-mesh to the true extrema, and the spin–orbit shift", "CdZnTe₂ is an ordered crystal, which stands for the alloy with equal parts", "a parent compound's calculated gap is 0.2 to 0.4 eV too narrow, so this crystal's is probably narrower than the real alloy's"], "caution": "Some of these results are doubtful; see the notes after them.", "electron_barrier_eV": 0.49, "hole_barrier_eV": 0.99, "hse06_band_gap_eV": 1.48, "interface_energy_J_per_m2": -0.08, "values_are": "means over the cells", "cells_without_a_result": 0, "barrier_standard_error_eV": 0.13, "barrier_standard_error_is": "from these cells' scatter", "chemical_potentials_against_the_elements_eV": {"Cd": -0.74, "Zn": -0.74, "Te": -0.37, "In": 0.0}, "cells": [{"contact_face": "(112)", "contact_strains_percent": [-2.6, -6.0], "area_angstrom2": 57.0, "formula": "Cd12In32Te28Zn10", "electron_barrier_eV": 0.18, "hole_barrier_eV": 1.3, "interface_energy_J_per_m2": -0.15, "rough_electron_barriers_at_the_semiconductors_upper_and_lower_faces_from_the_field_in_its_middle_eV": [-0.05, 0.4], "k_mesh": [4, 4, 1], "largest_force_eV_per_angstrom": 0.064, "relaxation_settled": true, "thickest_mixed_layer_angstrom": 2.0, "contact_atoms": 32, "contact_atoms_over_3.6_angstrom_from_the_semiconductors": 23, "structure_from_the_learned_potential": {"lattice_angstrom": [[4.468, 6.376, 0.0], [-4.468, 6.376, 0.0], [2.237, -1.725, 45.082]], "species": ["In", "In", "In", "In", "In", "In", "In", "In", "Te", "Te", "Cd", "Cd", "Te", "Te", "Zn", "Te", "Zn", "Te", "Te", "Cd", "Te", "Cd", "Zn", "Te", "Zn", "Te", "Te", "Cd", "Te", "Cd", "Zn", "Te", "Zn", "Te", "Te", "Cd", "Te", "Cd", "Zn", "Te", "Zn", "Te", "Te", "Cd", "Te", "Cd", "Zn", "Zn", "Te", "Te", "Te", "Te", "Cd", "Cd", "In", "In", "Te", "Te", "Te", "Te", "In", "In", "In", "In", "In", "In", "In", "In", "In", "In", "In", "In", "In", "In", "In", "In", "In", "In", "In", "In", "In", "In"], "cartesian_positions_angstrom": [[-2.25, 6.304, -16.322], [2.197, 6.303, -16.322], [-2.246, 9.083, -15.296], [2.204, 9.082, -15.294], [-0.019, 4.581, -15.029], [-0.019, 10.966, -15.03], [0.0, 6.154, -12.65], [0.001, 12.537, -12.652], [-2.233, 8.024, -12.448], [2.232, 8.023, -12.447], [-2.234, 9.563, -10.055], [-2.234, 3.187, -10.054], [-0.002, 11.292, -10.004], [-0.001, 4.915, -9.999], [-4.47, 6.395, -7.771], [-2.237, 7.844, -7.836], [-0.002, 6.396, -7.77], [2.231, 7.844, -7.836], [0.0, 11.288, -5.585], [2.234, 3.188, -5.585], [0.0, 4.912, -5.585], [2.234, 9.564, -5.585], [-4.468, 6.376, -3.351], [-2.234, 7.841, -3.351], [0.0, 6.376, -3.351], [2.234, 7.841, -3.351], [0.0, 11.288, -1.117], [2.234, 3.188, -1.117], [0.0, 4.912, -1.117], [2.234, 9.564, -1.117], [-4.468, 6.376, 1.117], [-2.234, 7.841, 1.117], [0.0, 6.376, 1.117], [2.234, 7.841, 1.117], [0.0, 11.288, 3.351], [2.234, 3.188, 3.351], [0.0, 4.912, 3.351], [2.234, 9.564, 3.351], [-4.468, 6.376, 5.585], [-2.234, 7.841, 5.585], [0.0, 6.376, 5.585], [2.234, 7.841, 5.585], [0.005, 11.263, 7.802], [2.24, 3.17, 7.812], [0.002, 4.887, 7.803], [2.24, 9.541, 7.817], [-0.0, 6.377, 9.971], [0.005, -0.0, 9.971], [-2.234, 7.829, 10.078], [2.235, 7.824, 10.087], [-0.004, 4.829, 12.175], [0.011, 11.204, 12.174], [-2.23, 9.451, 12.37], [2.239, 9.429, 12.394], [-0.008, 6.373, 14.554], [0.004, -0.006, 14.553], [-2.237, 8.099, 14.844], [2.234, 8.055, 14.871], [0.18, 10.889, 16.635], [-0.2, 4.522, 16.639], [2.225, 4.646, 18.192], [-0.621, 6.311, 18.968], [-3.884, 6.3, 18.969], [2.208, 7.183, 19.843], [-2.263, 8.673, 19.744], [-2.257, 3.759, 19.982], [-0.02, 11.568, 21.768], [0.103, 2.088, 21.85], [-0.04, 5.19, 21.767], [-0.168, 8.47, 21.855], [2.203, 3.755, 23.62], [2.2, 6.839, 23.2], [-2.261, 3.598, 23.575], [-2.266, 6.721, 23.487], [-0.049, 1.766, 25.267], [-0.045, 5.087, 25.485], [-0.01, 8.143, 25.265], [-0.01, 11.463, 25.485], [2.207, 6.674, 27.396], [-2.262, 3.364, 26.947], [-2.258, 6.685, 27.432], [2.206, 3.357, 26.914]]}, "structure_relaxed_in_r2scan": {"lattice_angstrom": [[4.468, 6.376, 0.0], [-4.468, 6.376, 0.0], [2.224, -2.072, 45.235]], "species": ["In", "In", "In", "In", "In", "In", "In", "In", "Te", "Te", "Cd", "Cd", "Te", "Te", "Zn", "Te", "Zn", "Te", "Te", "Cd", "Te", "Cd", "Zn", "Te", "Zn", "Te", "Te", "Cd", "Te", "Cd", "Zn", "Te", "Zn", "Te", "Te", "Cd", "Te", "Cd", "Zn", "Te", "Zn", "Te", "Te", "Cd", "Te", "Cd", "Zn", "Zn", "Te", "Te", "Te", "Te", "Cd", "Cd", "In", "In", "Te", "Te", "Te", "Te", "In", "In", "In", "In", "In", "In", "In", "In", "In", "In", "In", "In", "In", "In", "In", "In", "In", "In", "In", "In", "In", "In"], "cartesian_positions_angstrom": [[-2.202, 6.418, -16.448], [2.172, 6.418, -16.448], [-2.19, 9.1, -15.26], [2.16, 9.099, -15.261], [-0.014, 4.666, -15.234], [-0.014, 11.049, -15.165], [-0.004, 6.064, -12.683], [-0.004, 12.524, -12.693], [-2.222, 7.98, -12.422], [2.215, 7.98, -12.422], [-2.23, 9.538, -10.06], [-2.244, 3.162, -10.06], [-0.003, 11.273, -10.006], [-0.003, 4.88, -9.974], [-4.47, 6.38, -7.806], [-2.235, 7.835, -7.815], [-0.002, 6.383, -7.795], [2.232, 7.835, -7.815], [0.0, 11.288, -5.585], [2.234, 3.188, -5.585], [0.0, 4.912, -5.585], [2.234, 9.564, -5.585], [-4.468, 6.376, -3.351], [-2.234, 7.841, -3.351], [0.0, 6.376, -3.351], [2.234, 7.841, -3.351], [0.0, 11.288, -1.117], [2.234, 3.188, -1.117], [0.0, 4.912, -1.117], [2.234, 9.564, -1.117], [-4.468, 6.376, 1.117], [-2.234, 7.841, 1.117], [0.0, 6.376, 1.117], [2.234, 7.841, 1.117], [0.0, 11.288, 3.351], [2.234, 3.188, 3.351], [0.0, 4.912, 3.351], [2.234, 9.564, 3.351], [-4.468, 6.376, 5.585], [-2.234, 7.841, 5.585], [0.0, 6.376, 5.585], [2.234, 7.841, 5.585], [0.004, 11.265, 7.789], [2.235, 3.165, 7.829], [-0.002, 4.889, 7.789], [2.235, 9.532, 7.84], [-0.006, 6.362, 9.981], [0.006, -0.014, 9.981], [-2.234, 7.83, 10.076], [2.234, 7.814, 10.086], [-0.021, 4.823, 12.156], [0.02, 11.198, 12.156], [-2.235, 9.466, 12.388], [2.234, 9.411, 12.43], [-0.033, 6.35, 14.575], [0.025, -0.028, 14.575], [-2.238, 8.115, 14.834], [2.23, 8.023, 14.872], [0.24, 10.85, 16.599], [-0.264, 4.476, 16.599], [2.22, 4.66, 18.125], [-0.64, 6.397, 18.898], [-3.864, 6.393, 18.899], [2.215, 7.247, 19.66], [-2.259, 8.776, 19.835], [-2.257, 3.807, 20.116], [-0.067, 11.718, 21.724], [0.096, 2.221, 21.911], [0.014, 5.342, 21.724], [-0.148, 8.599, 21.913], [2.206, 3.939, 23.595], [2.207, 7.01, 23.151], [-2.26, 3.718, 23.579], [-2.261, 6.795, 23.476], [-0.074, 1.691, 25.36], [-0.073, 5.02, 25.531], [0.022, 8.067, 25.361], [0.019, 11.396, 25.53], [2.207, 6.507, 27.345], [-2.26, 3.238, 27.036], [-2.26, 6.503, 27.55], [2.208, 3.192, 26.849]]}}, {"contact_face": "(112)", "contact_strains_percent": [-1.8, -6.8], "area_angstrom2": 85.5, "formula": "Cd16In48Te39Zn15", "electron_barrier_eV": 0.38, "hole_barrier_eV": 1.09, "interface_energy_J_per_m2": -0.07, "rough_electron_barriers_at_the_semiconductors_upper_and_lower_faces_from_the_field_in_its_middle_eV": [0.46, 0.31], "k_mesh": [4, 2, 1], "largest_force_eV_per_angstrom": 0.069, "relaxation_settled": true, "thickest_mixed_layer_angstrom": 3.1, "contact_atoms": 48, "contact_atoms_over_3.6_angstrom_from_the_semiconductors": 34, "structure_from_the_learned_potential": {"lattice_angstrom": [[4.468, 6.376, 0.0], [-8.936, 6.376, 0.0], [-2.141, 1.91, 43.076]], "species": ["In", "In", "In", "In", "In", "In", "In", "In", "In", "Te", "In", "In", "Te", "Te", "Te", "In", "Cd", "Cd", "Cd", "Te", "Te", "Te", "Zn", "Te", "Zn", "Te", "Zn", "Te", "Te", "Cd", "Te", "Cd", "Te", "Cd", "Zn", "Te", "Zn", "Te", "Zn", "Te", "Te", "Cd", "Te", "Cd", "Te", "Cd", "Zn", "Te", "Zn", "Te", "Zn", "Te", "Te", "Cd", "Te", "Cd", "Te", "Cd", "Zn", "Te", "Zn", "Te", "Zn", "Te", "Te", "Cd", "Te", "Cd", "Te", "Cd", "Zn", "Te", "Zn", "Zn", "Te", "Te", "Te", "Cd", "In", "Te", "Te", "In", "Te", "In", "In", "In", "In", "Te", "In", "In", "In", "In", "In", "In", "In", "In", "In", "In", "In", "In", "In", "In", "In", "In", "In", "In", "In", "In", "In", "In", "In", "In", "In", "In", "In", "In", "In", "In"], "cartesian_positions_angstrom": [[1.104, 7.504, -16.649], [-1.818, 6.315, -16.717], [-6.691, 8.619, -15.411], [-0.137, 1.026, -16.586], [-6.684, 4.512, -16.449], [-3.788, 8.344, -15.853], [-5.051, 11.189, -15.169], [0.624, 4.839, -15.131], [-1.893, 3.27, -15.07], [-4.521, 4.544, -14.436], [-4.554, 12.447, -12.631], [0.064, 6.307, -12.73], [-6.767, 7.943, -12.442], [-2.275, 8.108, -12.682], [-2.141, 1.76, -12.415], [-4.422, 6.338, -12.311], [-6.749, 9.577, -10.073], [-2.158, 3.217, -10.016], [-2.261, 9.438, -10.174], [-4.461, 11.232, -9.985], [0.015, 5.006, -10.058], [-4.492, 4.834, -9.919], [-4.478, 6.409, -7.749], [-2.24, 7.846, -7.855], [-8.932, 6.382, -7.771], [-6.718, 7.85, -7.851], [0.004, 6.402, -7.772], [2.248, 7.846, -7.83], [-4.468, 4.912, -5.585], [-2.234, 9.564, -5.585], [-4.468, 11.288, -5.585], [2.234, 3.188, -5.585], [0.0, 4.912, -5.585], [-2.234, 3.188, -5.585], [-4.468, 6.376, -3.351], [-2.234, 7.841, -3.351], [-8.936, 6.376, -3.351], [-6.702, 7.841, -3.351], [0.0, 6.376, -3.351], [2.234, 7.841, -3.351], [-4.468, 4.912, -1.117], [-2.234, 9.564, -1.117], [-4.468, 11.288, -1.117], [2.234, 3.188, -1.117], [0.0, 4.912, -1.117], [-2.234, 3.188, -1.117], [-4.468, 6.376, 1.117], [-2.234, 7.841, 1.117], [-8.936, 6.376, 1.117], [-6.702, 7.841, 1.117], [0.0, 6.376, 1.117], [2.234, 7.841, 1.117], [-4.468, 4.912, 3.351], [-2.234, 9.564, 3.351], [-4.468, 11.288, 3.351], [2.234, 3.188, 3.351], [0.0, 4.912, 3.351], [-2.234, 3.188, 3.351], [-4.468, 6.376, 5.585], [-2.234, 7.841, 5.585], [-8.936, 6.376, 5.585], [-6.702, 7.841, 5.585], [0.0, 6.376, 5.585], [2.234, 7.841, 5.585], [-4.47, 4.934, 7.816], [-2.203, 9.558, 7.805], [-4.455, 11.276, 7.825], [2.258, 3.153, 7.84], [0.004, 4.854, 7.774], [-2.266, 3.192, 7.788], [-0.047, 6.33, 9.945], [2.21, 7.752, 9.995], [-4.454, 6.379, 10.041], [-4.43, 12.709, 10.057], [-2.2, 7.848, 10.051], [-6.708, 7.864, 10.151], [-0.051, 4.653, 12.087], [-2.01, 9.646, 12.217], [-2.449, 3.054, 12.293], [-4.447, 11.152, 12.24], [-4.395, 5.151, 12.327], [-6.662, 9.302, 12.735], [-1.71, 8.21, 14.684], [1.15, 8.63, 14.813], [-0.773, 5.389, 14.856], [-6.606, 8.007, 15.306], [-3.932, 12.11, 15.063], [2.043, 5.932, 15.502], [-4.806, 6.164, 16.726], [-2.616, 4.246, 16.734], [-6.854, 3.836, 16.874], [-5.478, 9.911, 17.312], [0.26, 2.461, 17.42], [1.844, 7.72, 17.972], [-3.414, 7.984, 18.891], [1.086, 5.014, 19.154], [-6.302, 6.839, 19.354], [-0.493, 9.361, 19.127], [-1.944, 4.308, 19.582], [-4.722, 12.347, 19.056], [-1.414, 6.984, 21.016], [-5.619, 9.656, 20.775], [-4.195, 5.369, 21.366], [1.607, 8.031, 21.321], [0.236, 2.292, 20.715], [-2.664, 10.589, 21.089], [0.476, 4.899, 22.372], [-3.591, 8.233, 23.026], [-2.166, 3.823, 23.569], [-5.105, 12.49, 22.361], [-6.56, 7.13, 22.654], [-0.596, 9.163, 23.283], [-6.063, 10.075, 24.112], [-1.328, 6.495, 24.824], [0.281, 2.168, 24.561], [-3.044, 11.034, 24.553], [-4.524, 5.697, 24.705], [1.716, 6.78, 24.629]]}, "structure_relaxed_in_r2scan": {"lattice_angstrom": [[4.468, 6.376, 0.0], [-8.936, 6.376, 0.0], [-2.441, 1.634, 43.188]], "species": ["In", "In", "In", "In", "In", "In", "In", "In", "In", "Te", "In", "In", "Te", "Te", "Te", "In", "Cd", "Cd", "Cd", "Te", "Te", "Te", "Zn", "Te", "Zn", "Te", "Zn", "Te", "Te", "Cd", "Te", "Cd", "Te", "Cd", "Zn", "Te", "Zn", "Te", "Zn", "Te", "Te", "Cd", "Te", "Cd", "Te", "Cd", "Zn", "Te", "Zn", "Te", "Zn", "Te", "Te", "Cd", "Te", "Cd", "Te", "Cd", "Zn", "Te", "Zn", "Te", "Zn", "Te", "Te", "Cd", "Te", "Cd", "Te", "Cd", "Zn", "Te", "Zn", "Zn", "Te", "Te", "Te", "Cd", "In", "Te", "Te", "In", "Te", "In", "In", "In", "In", "Te", "In", "In", "In", "In", "In", "In", "In", "In", "In", "In", "In", "In", "In", "In", "In", "In", "In", "In", "In", "In", "In", "In", "In", "In", "In", "In", "In", "In", "In", "In"], "cartesian_positions_angstrom": [[1.242, 7.421, -16.711], [-1.734, 6.497, -16.928], [-6.764, 8.609, -15.347], [-0.044, 0.788, -16.666], [-6.817, 4.539, -16.584], [-3.835, 8.346, -15.976], [-5.173, 11.174, -15.13], [0.474, 4.752, -15.262], [-2.146, 3.375, -15.219], [-4.719, 4.551, -14.413], [-4.554, 12.395, -12.583], [0.1, 6.288, -12.805], [-6.764, 7.936, -12.393], [-2.265, 8.092, -12.694], [-2.131, 1.779, -12.494], [-4.412, 6.334, -12.318], [-6.749, 9.597, -10.059], [-2.145, 3.2, -10.085], [-2.248, 9.425, -10.206], [-4.444, 11.213, -9.917], [0.018, 5.013, -10.077], [-4.481, 4.822, -9.91], [-4.47, 6.411, -7.771], [-2.23, 7.848, -7.85], [-8.933, 6.394, -7.773], [-6.711, 7.855, -7.835], [0.013, 6.392, -7.804], [2.251, 7.861, -7.838], [-4.468, 4.912, -5.585], [-2.234, 9.564, -5.585], [-4.468, 11.288, -5.585], [2.234, 3.188, -5.585], [0.0, 4.912, -5.585], [-2.234, 3.188, -5.585], [-4.468, 6.376, -3.351], [-2.234, 7.841, -3.351], [-8.936, 6.376, -3.351], [-6.702, 7.841, -3.351], [0.0, 6.376, -3.351], [2.234, 7.841, -3.351], [-4.468, 4.912, -1.117], [-2.234, 9.564, -1.117], [-4.468, 11.288, -1.117], [2.234, 3.188, -1.117], [0.0, 4.912, -1.117], [-2.234, 3.188, -1.117], [-4.468, 6.376, 1.117], [-2.234, 7.841, 1.117], [-8.936, 6.376, 1.117], [-6.702, 7.841, 1.117], [0.0, 6.376, 1.117], [2.234, 7.841, 1.117], [-4.468, 4.912, 3.351], [-2.234, 9.564, 3.351], [-4.468, 11.288, 3.351], [2.234, 3.188, 3.351], [0.0, 4.912, 3.351], [-2.234, 3.188, 3.351], [-4.468, 6.376, 5.585], [-2.234, 7.841, 5.585], [-8.936, 6.376, 5.585], [-6.702, 7.841, 5.585], [0.0, 6.376, 5.585], [2.234, 7.841, 5.585], [-4.469, 4.936, 7.803], [-2.216, 9.572, 7.814], [-4.462, 11.291, 7.807], [2.253, 3.162, 7.858], [0.002, 4.863, 7.76], [-2.263, 3.188, 7.819], [-0.046, 6.335, 9.951], [2.211, 7.78, 10.025], [-4.468, 6.394, 10.027], [-4.411, 12.744, 10.042], [-2.202, 7.852, 10.03], [-6.698, 7.898, 10.157], [-0.046, 4.707, 12.093], [-1.992, 9.662, 12.183], [-2.422, 3.106, 12.324], [-4.424, 11.154, 12.18], [-4.395, 5.178, 12.308], [-6.659, 9.345, 12.768], [-1.603, 8.25, 14.65], [1.287, 8.694, 14.902], [-0.742, 5.418, 14.938], [-6.691, 8.13, 15.414], [-3.84, 12.126, 14.976], [2.121, 5.926, 15.437], [-4.881, 6.102, 16.772], [-2.529, 4.271, 16.963], [-6.946, 3.78, 16.775], [-5.477, 9.911, 17.437], [0.184, 2.584, 17.553], [1.651, 7.575, 17.944], [-3.338, 7.929, 18.817], [1.167, 4.996, 19.43], [-6.223, 6.772, 19.465], [-0.499, 9.459, 19.059], [-1.97, 4.218, 19.859], [-4.669, 12.465, 18.858], [-1.341, 7.059, 21.028], [-5.484, 9.544, 20.704], [-4.208, 5.486, 21.435], [1.572, 8.129, 21.547], [0.318, 2.184, 20.708], [-2.563, 10.51, 21.15], [0.334, 4.664, 22.446], [-3.678, 8.176, 22.976], [-2.217, 3.781, 23.923], [-5.151, 12.33, 22.021], [-6.76, 7.1, 22.698], [-0.679, 9.294, 23.357], [-6.055, 10.0, 24.036], [-1.275, 6.514, 24.652], [0.303, 2.156, 24.797], [-3.119, 11.047, 24.606], [-4.642, 5.682, 24.634], [1.837, 6.601, 24.35]]}}, {"contact_face": "(001)", "contact_strains_percent": [3.3, -1.7], "area_angstrom2": 85.5, "formula": "Cd15In45Te38Zn15", "electron_barrier_eV": 0.67, "hole_barrier_eV": 0.81, "interface_energy_J_per_m2": -0.08, "rough_electron_barriers_at_the_semiconductors_upper_and_lower_faces_from_the_field_in_its_middle_eV": [0.52, 0.81], "k_mesh": [4, 2, 1], "largest_force_eV_per_angstrom": 0.048, "relaxation_settled": true, "thickest_mixed_layer_angstrom": 1.9, "contact_atoms": 45, "contact_atoms_over_3.6_angstrom_from_the_semiconductors": 29, "structure_from_the_learned_potential": {"lattice_angstrom": [[0.0, 6.376, 0.0], [-13.403, 0.0, 0.0], [0.95, -1.357, 40.991]], "species": ["In", "In", "In", "In", "In", "In", "In", "In", "In", "In", "Te", "In", "Te", "In", "Te", "In", "Te", "Cd", "Te", "Cd", "Te", "Te", "Cd", "Zn", "Te", "Zn", "Te", "Zn", "Te", "Te", "Cd", "Te", "Cd", "Te", "Cd", "Zn", "Te", "Zn", "Te", "Zn", "Te", "Te", "Cd", "Te", "Cd", "Te", "Cd", "Zn", "Te", "Zn", "Te", "Zn", "Te", "Te", "Cd", "Te", "Cd", "Te", "Cd", "Zn", "Te", "Zn", "Te", "Zn", "Te", "Te", "Cd", "Te", "Cd", "Te", "Cd", "Zn", "Zn", "Zn", "Te", "Te", "Te", "Te", "Te", "Te", "In", "In", "In", "In", "In", "Te", "In", "In", "In", "In", "In", "In", "In", "In", "In", "In", "In", "In", "In", "In", "In", "In", "In", "In", "In", "In", "In", "In", "In", "In", "In", "In", "In"], "cartesian_positions_angstrom": [[-0.112, 5.207, -16.967], [-10.514, 2.671, -16.927], [0.014, 1.939, -17.038], [-4.007, 5.844, -16.695], [-6.987, 5.605, -16.006], [-10.507, 5.96, -16.561], [-4.175, 2.403, -16.242], [-7.028, 2.364, -15.436], [-9.416, 3.927, -14.484], [-3.14, 4.202, -14.196], [-0.292, 4.868, -14.126], [-0.076, 1.467, -14.136], [-6.694, 1.426, -12.503], [-9.091, 6.084, -12.601], [-10.963, 1.945, -12.63], [-4.314, 6.13, -12.475], [-2.406, 1.942, -12.377], [-6.718, 3.129, -10.13], [-13.378, 5.12, -10.202], [-11.332, 3.236, -10.048], [-8.959, 4.864, -9.967], [-4.479, 4.864, -9.886], [-2.056, 3.332, -9.876], [-8.954, 0.031, -7.78], [-11.186, 1.476, -7.852], [-4.479, 0.061, -7.747], [-6.721, 1.479, -7.843], [-13.38, -0.084, -7.859], [-2.211, 1.447, -7.811], [-8.936, 4.912, -5.585], [-11.169, 3.188, -5.585], [-4.468, 4.912, -5.585], [-6.702, 3.188, -5.585], [-13.403, 4.912, -5.585], [-2.234, 3.188, -5.585], [-8.936, 0.0, -3.351], [-11.169, 1.464, -3.351], [-4.468, 0.0, -3.351], [-6.702, 1.464, -3.351], [-13.403, 0.0, -3.351], [-2.234, 1.464, -3.351], [-8.936, 4.912, -1.117], [-11.169, 3.188, -1.117], [-4.468, 4.912, -1.117], [-6.702, 3.188, -1.117], [-13.403, 4.912, -1.117], [-2.234, 3.188, -1.117], [-8.936, 0.0, 1.117], [-11.169, 1.464, 1.117], [-4.468, 0.0, 1.117], [-6.702, 1.464, 1.117], [-13.403, 0.0, 1.117], [-2.234, 1.464, 1.117], [-8.936, 4.912, 3.351], [-11.169, 3.188, 3.351], [-4.468, 4.912, 3.351], [-6.702, 3.188, 3.351], [-13.403, 4.912, 3.351], [-2.234, 3.188, 3.351], [-8.936, 0.0, 5.585], [-11.169, 1.464, 5.585], [-4.468, 0.0, 5.585], [-6.702, 1.464, 5.585], [-13.403, 0.0, 5.585], [-2.234, 1.464, 5.585], [-8.927, 4.847, 7.8], [-11.178, 3.162, 7.836], [-4.484, 4.845, 7.713], [-6.7, 3.104, 7.89], [-13.369, 4.95, 7.851], [-2.194, 3.235, 7.758], [-9.032, -0.025, 9.946], [-4.438, 6.242, 9.925], [-13.384, 0.123, 10.018], [-6.703, 1.286, 10.102], [-2.276, 1.488, 9.975], [-11.14, 1.58, 10.19], [-4.67, 4.39, 11.85], [-9.386, 5.182, 12.445], [-0.491, 5.305, 12.359], [-2.233, 2.966, 12.524], [-6.651, 2.127, 12.96], [-9.6, 2.145, 12.803], [-4.833, -0.061, 13.97], [-11.755, 5.152, 14.293], [-11.91, 2.123, 14.505], [-2.067, 0.724, 14.304], [-7.68, -0.461, 14.694], [-6.178, 3.413, 15.56], [-0.941, 5.385, 16.46], [-8.179, 1.384, 16.927], [-1.181, 2.448, 16.624], [-4.171, 2.013, 17.277], [-4.134, 5.338, 16.761], [-11.162, 5.514, 17.17], [-8.378, 4.466, 17.431], [-11.016, 2.335, 17.347], [-6.081, 0.104, 18.94], [-2.441, -1.235, 19.292], [-13.26, 0.68, 18.797], [-8.763, -1.371, 20.337], [-5.7, 3.426, 19.598], [-2.492, 2.004, 19.876], [-12.977, 3.788, 19.505], [-8.67, 1.696, 19.944], [-7.512, 3.044, 22.458], [-4.517, 2.557, 22.338], [-1.303, 2.246, 22.637], [-10.867, 3.216, 21.632], [-7.213, -0.125, 22.701], [-4.404, -0.52, 21.603], [-1.083, -0.876, 22.108], [-11.371, 0.17, 21.036]]}, "structure_relaxed_in_r2scan": {"lattice_angstrom": [[0.0, 6.376, 0.0], [-13.403, 0.0, 0.0], [0.795, -1.275, 41.047]], "species": ["In", "In", "In", "In", "In", "In", "In", "In", "In", "In", "Te", "In", "Te", "In", "Te", "In", "Te", "Cd", "Te", "Cd", "Te", "Te", "Cd", "Zn", "Te", "Zn", "Te", "Zn", "Te", "Te", "Cd", "Te", "Cd", "Te", "Cd", "Zn", "Te", "Zn", "Te", "Zn", "Te", "Te", "Cd", "Te", "Cd", "Te", "Cd", "Zn", "Te", "Zn", "Te", "Zn", "Te", "Te", "Cd", "Te", "Cd", "Te", "Cd", "Zn", "Te", "Zn", "Te", "Zn", "Te", "Te", "Cd", "Te", "Cd", "Te", "Cd", "Zn", "Zn", "Zn", "Te", "Te", "Te", "Te", "Te", "Te", "In", "In", "In", "In", "In", "Te", "In", "In", "In", "In", "In", "In", "In", "In", "In", "In", "In", "In", "In", "In", "In", "In", "In", "In", "In", "In", "In", "In", "In", "In", "In", "In", "In"], "cartesian_positions_angstrom": [[-0.047, 5.265, -16.949], [-10.554, 2.617, -17.078], [-0.066, 2.018, -16.958], [-3.936, 5.887, -16.762], [-6.96, 5.676, -16.325], [-10.385, 5.907, -16.629], [-4.178, 2.461, -16.398], [-7.008, 2.489, -15.434], [-9.507, 3.901, -14.489], [-3.161, 4.181, -14.224], [-0.312, 4.86, -14.134], [-0.138, 1.49, -14.095], [-6.685, 1.4, -12.54], [-9.098, 6.042, -12.577], [-10.956, 1.948, -12.64], [-4.306, 6.102, -12.464], [-2.471, 1.955, -12.361], [-6.727, 3.089, -10.176], [-13.38, 5.116, -10.179], [-11.315, 3.245, -10.065], [-8.943, 4.852, -9.931], [-4.502, 4.85, -9.874], [-2.073, 3.347, -9.868], [-8.951, 0.041, -7.777], [-11.183, 1.483, -7.851], [-4.484, 0.071, -7.754], [-6.719, 1.489, -7.843], [-13.371, -0.082, -7.858], [-2.208, 1.447, -7.808], [-8.936, 4.912, -5.585], [-11.169, 3.188, -5.585], [-4.468, 4.912, -5.585], [-6.702, 3.188, -5.585], [-13.403, 4.912, -5.585], [-2.234, 3.188, -5.585], [-8.936, 0.0, -3.351], [-11.169, 1.464, -3.351], [-4.468, 0.0, -3.351], [-6.702, 1.464, -3.351], [-13.403, 0.0, -3.351], [-2.234, 1.464, -3.351], [-8.936, 4.912, -1.117], [-11.169, 3.188, -1.117], [-4.468, 4.912, -1.117], [-6.702, 3.188, -1.117], [-13.403, 4.912, -1.117], [-2.234, 3.188, -1.117], [-8.936, 0.0, 1.117], [-11.169, 1.464, 1.117], [-4.468, 0.0, 1.117], [-6.702, 1.464, 1.117], [-13.403, 0.0, 1.117], [-2.234, 1.464, 1.117], [-8.936, 4.912, 3.351], [-11.169, 3.188, 3.351], [-4.468, 4.912, 3.351], [-6.702, 3.188, 3.351], [-13.403, 4.912, 3.351], [-2.234, 3.188, 3.351], [-8.936, 0.0, 5.585], [-11.169, 1.464, 5.585], [-4.468, 0.0, 5.585], [-6.702, 1.464, 5.585], [-13.403, 0.0, 5.585], [-2.234, 1.464, 5.585], [-8.928, 4.839, 7.786], [-11.173, 3.143, 7.862], [-4.481, 4.838, 7.705], [-6.702, 3.098, 7.899], [-13.36, 4.94, 7.841], [-2.19, 3.237, 7.772], [-9.027, -0.038, 9.941], [-4.44, 6.24, 9.922], [-13.397, 0.084, 10.033], [-6.7, 1.287, 10.095], [-2.278, 1.482, 9.976], [-11.145, 1.55, 10.196], [-4.685, 4.392, 11.854], [-9.401, 5.12, 12.421], [-0.511, 5.282, 12.382], [-2.262, 2.954, 12.512], [-6.622, 2.125, 12.966], [-9.546, 2.051, 12.792], [-4.878, -0.06, 13.994], [-11.747, 5.175, 14.353], [-11.877, 2.058, 14.46], [-2.058, 0.713, 14.325], [-7.725, -0.62, 14.695], [-6.15, 3.365, 15.593], [-0.879, 5.318, 16.475], [-8.006, 1.257, 16.904], [-1.164, 2.351, 16.775], [-4.147, 1.858, 17.281], [-4.016, 5.199, 16.668], [-10.994, 5.445, 17.236], [-8.228, 4.374, 17.606], [-10.923, 2.234, 17.25], [-6.048, 0.003, 18.975], [-2.49, -1.026, 19.229], [-13.178, 0.563, 18.804], [-8.864, -1.175, 20.375], [-5.598, 3.33, 19.534], [-2.426, 2.278, 19.872], [-12.923, 3.742, 19.288], [-8.736, 1.916, 19.784], [-7.706, 3.072, 22.441], [-4.655, 2.708, 22.34], [-1.411, 2.439, 22.676], [-11.003, 3.331, 21.678], [-7.323, 0.013, 22.67], [-4.472, -0.402, 21.624], [-1.196, -0.723, 22.131], [-11.472, 0.279, 21.169]]}}, {"contact_face": "(101)", "contact_strains_percent": [7.0, 3.3], "area_angstrom2": 85.5, "formula": "Cd15In47Te37Zn15", "electron_barrier_eV": 0.74, "hole_barrier_eV": 0.74, "interface_energy_J_per_m2": -0.04, "rough_electron_barriers_at_the_semiconductors_upper_and_lower_faces_from_the_field_in_its_middle_eV": [0.64, 0.84], "k_mesh": [4, 2, 1], "largest_force_eV_per_angstrom": 0.041, "relaxation_settled": true, "thickest_mixed_layer_angstrom": 1.9, "contact_atoms": 47, "contact_atoms_over_3.6_angstrom_from_the_semiconductors": 32, "structure_from_the_learned_potential": {"lattice_angstrom": [[0.0, 6.376, 0.0], [-13.403, 0.0, 0.0], [1.59, -1.98, 41.122]], "species": ["In", "In", "In", "In", "In", "In", "In", "In", "In", "In", "Te", "In", "In", "In", "In", "Te", "Te", "Te", "Te", "Cd", "Te", "Te", "Cd", "Cd", "Zn", "Te", "Zn", "Te", "Zn", "Te", "Te", "Cd", "Te", "Cd", "Te", "Cd", "Zn", "Te", "Zn", "Te", "Zn", "Te", "Te", "Cd", "Te", "Cd", "Te", "Cd", "Zn", "Te", "Zn", "Te", "Zn", "Te", "Te", "Cd", "Te", "Cd", "Te", "Cd", "Zn", "Te", "Zn", "Te", "Zn", "Te", "Te", "Cd", "Te", "Cd", "Te", "Cd", "Zn", "Zn", "Zn", "Te", "Te", "Te", "Te", "Te", "Te", "In", "In", "In", "In", "In", "In", "In", "In", "In", "In", "In", "In", "In", "In", "In", "In", "In", "In", "In", "In", "In", "In", "In", "In", "In", "In", "In", "In", "In", "In", "In", "In", "In"], "cartesian_positions_angstrom": [[-11.293, 2.166, -16.637], [-1.752, 1.782, -16.895], [-4.856, 1.848, -16.545], [-7.949, 6.077, -16.138], [-8.026, 2.571, -17.098], [-5.128, 5.176, -17.08], [-1.962, 5.057, -16.346], [-11.197, 5.474, -16.25], [-3.867, 4.054, -14.325], [-9.568, 3.746, -14.407], [0.082, 5.07, -14.285], [-6.666, 3.287, -14.425], [-0.01, 1.681, -14.389], [-4.249, 6.188, -12.498], [-9.208, 6.021, -12.597], [-6.756, 1.288, -12.291], [-2.433, 2.083, -12.61], [-11.027, 1.925, -12.535], [0.01, 5.124, -10.22], [-6.708, 3.151, -10.062], [-4.45, 4.876, -9.915], [-8.966, 4.856, -9.933], [-11.344, 3.268, -9.973], [-2.064, 3.296, -9.996], [-8.952, 0.041, -7.77], [-11.2, 1.46, -7.832], [-4.449, 0.053, -7.756], [-6.704, 1.462, -7.81], [-13.407, -0.094, -7.869], [-2.207, 1.475, -7.85], [-8.936, 4.912, -5.585], [-11.169, 3.188, -5.585], [-4.468, 4.912, -5.585], [-6.702, 3.188, -5.585], [-13.403, 4.912, -5.585], [-2.234, 3.188, -5.585], [-8.936, 0.0, -3.351], [-11.169, 1.464, -3.351], [-4.468, 0.0, -3.351], [-6.702, 1.464, -3.351], [-13.403, 0.0, -3.351], [-2.234, 1.464, -3.351], [-8.936, 4.912, -1.117], [-11.169, 3.188, -1.117], [-4.468, 4.912, -1.117], [-6.702, 3.188, -1.117], [-13.403, 4.912, -1.117], [-2.234, 3.188, -1.117], [-8.936, 0.0, 1.117], [-11.169, 1.464, 1.117], [-4.468, 0.0, 1.117], [-6.702, 1.464, 1.117], [-13.403, 0.0, 1.117], [-2.234, 1.464, 1.117], [-8.936, 4.912, 3.351], [-11.169, 3.188, 3.351], [-4.468, 4.912, 3.351], [-6.702, 3.188, 3.351], [-13.403, 4.912, 3.351], [-2.234, 3.188, 3.351], [-8.936, 0.0, 5.585], [-11.169, 1.464, 5.585], [-4.468, 0.0, 5.585], [-6.702, 1.464, 5.585], [-13.403, 0.0, 5.585], [-2.234, 1.464, 5.585], [-8.976, 4.873, 7.772], [-11.173, 3.066, 7.935], [-4.458, 4.873, 7.752], [-6.719, 3.2, 7.805], [-13.365, 4.882, 7.793], [-2.197, 3.182, 7.818], [-4.494, -0.012, 9.909], [-9.022, 0.031, 9.906], [-13.313, -0.018, 9.981], [-2.225, 1.405, 10.047], [-6.723, 1.446, 10.036], [-11.174, 1.503, 10.332], [-4.529, 4.714, 11.994], [-8.91, 4.82, 12.058], [-13.409, 4.691, 12.087], [-2.252, 2.967, 12.484], [-6.784, 2.91, 12.601], [-10.849, 1.467, 13.665], [-8.058, 0.543, 13.986], [-5.228, -0.084, 14.422], [-0.11, 0.365, 14.226], [-11.097, 4.333, 14.061], [-2.817, 1.442, 14.797], [-6.537, 3.77, 15.526], [-11.908, 2.346, 16.956], [-11.843, 5.614, 16.736], [-1.592, 5.601, 16.761], [-8.804, 5.55, 16.697], [-8.894, 2.3, 16.658], [-1.536, 2.602, 17.176], [-4.584, 5.431, 17.476], [-4.757, 2.098, 17.166], [-6.905, 4.127, 19.093], [-8.378, 0.877, 19.338], [-10.082, 3.948, 19.324], [-11.409, 0.694, 19.668], [-13.224, 4.057, 19.387], [-1.093, 0.611, 19.498], [-3.314, 3.466, 19.575], [-5.42, 1.009, 19.946], [-6.929, 2.721, 22.015], [-8.286, 5.508, 21.872], [-9.965, 2.288, 22.111], [-11.503, 5.125, 22.164], [-13.042, 2.039, 22.031], [-1.597, 4.633, 21.874], [-2.92, 1.246, 21.803], [-4.896, 5.037, 21.792]]}, "structure_relaxed_in_r2scan": {"lattice_angstrom": [[0.0, 6.376, 0.0], [-13.403, 0.0, 0.0], [1.461, -1.746, 41.04]], "species": ["In", "In", "In", "In", "In", "In", "In", "In", "In", "In", "Te", "In", "In", "In", "In", "Te", "Te", "Te", "Te", "Cd", "Te", "Te", "Cd", "Cd", "Zn", "Te", "Zn", "Te", "Zn", "Te", "Te", "Cd", "Te", "Cd", "Te", "Cd", "Zn", "Te", "Zn", "Te", "Zn", "Te", "Te", "Cd", "Te", "Cd", "Te", "Cd", "Zn", "Te", "Zn", "Te", "Zn", "Te", "Te", "Cd", "Te", "Cd", "Te", "Cd", "Zn", "Te", "Zn", "Te", "Zn", "Te", "Te", "Cd", "Te", "Cd", "Te", "Cd", "Zn", "Zn", "Zn", "Te", "Te", "Te", "Te", "Te", "Te", "In", "In", "In", "In", "In", "In", "In", "In", "In", "In", "In", "In", "In", "In", "In", "In", "In", "In", "In", "In", "In", "In", "In", "In", "In", "In", "In", "In", "In", "In", "In", "In", "In"], "cartesian_positions_angstrom": [[-11.152, 2.334, -16.633], [-1.758, 1.678, -16.902], [-4.791, 1.23, -16.177], [-7.832, 6.057, -16.009], [-7.692, 2.465, -17.325], [-5.31, 4.628, -17.229], [-2.062, 4.905, -16.356], [-11.118, 5.66, -16.384], [-3.98, 4.07, -14.321], [-9.649, 3.766, -14.372], [0.141, 5.106, -14.488], [-6.753, 3.249, -14.516], [0.038, 1.801, -14.453], [-4.282, 6.268, -12.555], [-9.296, 6.022, -12.56], [-6.819, 1.32, -12.306], [-2.459, 2.145, -12.67], [-11.057, 1.943, -12.484], [-0.004, 5.137, -10.204], [-6.703, 3.174, -10.087], [-4.469, 4.924, -9.953], [-8.963, 4.869, -9.907], [-11.343, 3.302, -9.937], [-2.102, 3.323, -10.028], [-8.949, 0.067, -7.765], [-11.206, 1.463, -7.82], [-4.452, 0.063, -7.768], [-6.701, 1.488, -7.824], [-13.424, -0.086, -7.869], [-2.215, 1.498, -7.866], [-8.936, 4.912, -5.585], [-11.169, 3.188, -5.585], [-4.468, 4.912, -5.585], [-6.702, 3.188, -5.585], [-13.403, 4.912, -5.585], [-2.234, 3.188, -5.585], [-8.936, 0.0, -3.351], [-11.169, 1.464, -3.351], [-4.468, 0.0, -3.351], [-6.702, 1.464, -3.351], [-13.403, 0.0, -3.351], [-2.234, 1.464, -3.351], [-8.936, 4.912, -1.117], [-11.169, 3.188, -1.117], [-4.468, 4.912, -1.117], [-6.702, 3.188, -1.117], [-13.403, 4.912, -1.117], [-2.234, 3.188, -1.117], [-8.936, 0.0, 1.117], [-11.169, 1.464, 1.117], [-4.468, 0.0, 1.117], [-6.702, 1.464, 1.117], [-13.403, 0.0, 1.117], [-2.234, 1.464, 1.117], [-8.936, 4.912, 3.351], [-11.169, 3.188, 3.351], [-4.468, 4.912, 3.351], [-6.702, 3.188, 3.351], [-13.403, 4.912, 3.351], [-2.234, 3.188, 3.351], [-8.936, 0.0, 5.585], [-11.169, 1.464, 5.585], [-4.468, 0.0, 5.585], [-6.702, 1.464, 5.585], [-13.403, 0.0, 5.585], [-2.234, 1.464, 5.585], [-8.96, 4.871, 7.762], [-11.169, 3.081, 7.94], [-4.437, 4.876, 7.754], [-6.697, 3.203, 7.818], [-13.36, 4.884, 7.794], [-2.187, 3.164, 7.847], [-4.477, -0.01, 9.925], [-8.962, 0.042, 9.893], [-13.296, -0.047, 10.02], [-2.196, 1.406, 10.079], [-6.687, 1.475, 10.054], [-11.134, 1.487, 10.32], [-4.522, 4.753, 12.049], [-8.846, 4.827, 12.048], [-13.3, 4.594, 12.067], [-2.25, 3.033, 12.486], [-6.774, 2.889, 12.671], [-10.821, 1.558, 13.536], [-8.039, 0.485, 14.042], [-5.194, -0.107, 14.58], [0.009, 0.319, 14.132], [-10.916, 4.369, 14.198], [-2.725, 1.45, 14.771], [-6.544, 3.769, 15.646], [-12.084, 2.37, 16.997], [-11.903, 5.635, 16.742], [-1.567, 5.696, 16.66], [-8.904, 5.502, 16.646], [-9.042, 2.279, 16.604], [-1.718, 2.782, 17.176], [-4.446, 5.29, 17.559], [-4.844, 1.919, 17.15], [-6.976, 4.087, 18.915], [-8.219, 0.784, 19.145], [-10.187, 3.909, 19.232], [-11.286, 0.719, 19.627], [-13.339, 4.224, 19.397], [-1.033, 0.797, 19.289], [-3.45, 3.336, 19.69], [-5.294, 0.89, 19.987], [-7.129, 2.827, 21.772], [-8.47, 5.698, 21.875], [-10.096, 2.427, 22.042], [-11.626, 5.196, 22.097], [-13.082, 1.964, 21.909], [-1.625, 4.382, 22.002], [-2.638, 0.902, 21.968], [-4.986, 4.98, 21.815]]}}], "notes_on_the_results": {"notes": ["in cells 1, 2, 3 and 4 the two interfaces together are rich in the semiconductor's anions, as the search could choose among a face's endings and add atoms; a real contact with fewer to draw on could have another barrier", "the chemical potentials given are in the middle of the range that the two crystals allow; the search could add or remove atoms at those, as if from a reservoir, and the interface energy includes what that gained; had the two crystals been their only source, with pure elements left over, the same cells would give about 0.5 J/m², or less if those elements reacted in turn", "at electron barriers under 0.16 eV the Fermi level is inside r²SCAN's own conduction band, whose electrons may hold the barrier up", "in all of its cells the two crystals have mixed, so the interface isn't abrupt: the barrier there is that of the mixed layer found, and not of the contact's own crystal and face, and the interface energy includes the heat of that reaction, as far as this thin cell and short search let it go", "in cell 3 the thin contact has sheared, changed its structure or lost its order, as most atoms in its middle have left its crystal's sites, and the interface energy includes what that gained", "the learned potential has this contact's own cell up to 4% from r²SCAN's, so its choice of cells, and the strain energy that the interface energy rests on, are less sure"]}, "run_times": ["structure search with the learned potential PET-MAD, 6 runs (82 to 165 atoms): 434 to 803 s each on 16 vCPUs (AMD EPYC).", "r²SCAN relaxation in our DFT code, 4 runs (82 to 118 atoms): 104 to 830 s each on 16 vCPUs (AMD EPYC, Intel Xeon).", "r²SCAN single point in our DFT code (82 atoms): 657 s on 16 vCPUs (Intel Xeon).", "r²SCAN single point in our DFT code, 3 runs (113 to 118 atoms): 152 to 216 s each on 16 vCPUs (AMD EPYC)."]}